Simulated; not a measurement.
{"property": "how strain changes a hop's barrier", "host": "bcc Mo", "formula": "Mo", "defect": "Cu on a site of Mo paired with a vacancy of Mo", "symbol": "Cu_Mo–v_Mo", "method": "Plane-wave PAW DFT, in a supercell of 128 sites with 4×4×4 k-points, Methfessel–Paxton smearing of 0.2 eV and the defect's own symmetry, at 0 K and without vibrations, dispersion or spin–orbit coupling. The starts are the lowest form and the highest saddle of the lowest path for long-range travel that a search with elastic bands had found in r²SCAN, without strain and with an older build. That path keeps the vacancy within 4.5 Å of the guest. PBEsol relaxed the atoms to 0.005 eV/Å without strain, and to 0.01 at each strain of the series. The saddle, to twice those forces, came from a minimum-mode search on 2×2×2 k-points that tested its curvature and order once but not its ends, and was mostly followed by relaxations across that mode and our own Newton steps along it. r²SCAN and RPBE each moved the atoms again, without strain. Each method has its own lattice and elastic constants, and its cutoff's middle is 390 eV in PBEsol, 450 eV in r²SCAN and 390 eV in RPBE. Each relaxed cell was searched for lower electronic states of that symmetry. A strained one starts from the unstrained structure and magnetic order, so another form may come lower under strain. Dipoles come from the stress less the perfect supercell's, averaged over the defect's own symmetry.", "known_error": "This kind missed its check against measurements. The main methods missed five measured migration volumes, all small and four of them in metals, by 93% of their mean size on average, and one in its sign. PBEsol came within 15% on average of ten activation volumes of diffusion in Cu, Ag, Au and Al, but those are mostly the vacancy's formation. Five interstitials' anisotropies at rest in bcc metals came within 4% on average, though four were measured only as one range. No compound or saddle's anisotropy was checked. The k-mesh suits the barrier and the migration volume, in which its error mostly cancels, but is coarse for each state's own relaxation volume and dipole. ", "definitions": "Strain and stress are positive in tension. The conventional cell's a lies along x and its b in the plane of x and y, and tensors are listed as xx, yy, zz, yz, xz and xy. The elastic dipole is minus the formation energy's slope in the strain, with the atoms' chemical potentials fixed. The relaxation volume is that energy's slope in the pressure, where 1 Å³ is 6.24 meV/GPa. It's the crystal's change of volume at a fixed number of sites. An atom's listed neighbours are only its nearest, and may leave out bonds that are over about a tenth longer. So these volumes and the series leave out the new site that a vacancy's atom may take elsewhere, which its formation volume and enthalpy would include. The barrier is the saddle's energy over the lowest form's, which needn't lie beside it, and leaves out the defect's formation. The migration dipole is the saddle's less the mean over the lowest form's orientations, and a positive migration volume means that pressure raises the barrier. Under biaxial strain the crystal is a film on the named plane with a free face, and under uniaxial stress a bar along the named direction with free sides, both by linear elasticity. Slopes are for the printed orientation under each equivalent plane or direction. The series takes at each sign the one that lowers the energy most, as if the defect could turn, and does so for the form and the saddle separately, so it gives the easiest copy of this hop, which needn't be enough for long-range travel. The barrier's slopes hold only while a strain splits the lowest form's orientations by less than kT.", "notes": [], "host_crystal": {"space_group": "Im-3m", "a_b_c_Å": {"PBEsol": [3.13, 3.13, 3.13], "r²SCAN": [3.151, 3.151, 3.151], "RPBE": [3.175, 3.175, 3.175]}, "volume_per_atom_Å3": {"PBEsol": 15.33, "r²SCAN": 15.64, "RPBE": 16.0}, "bulk_modulus_GPa": {"PBEsol": 280, "r²SCAN": 272, "RPBE": 249}, "elastic_constants_in_PBEsol_GPa": {"C11": 498, "C12": 171, "C44": 106}}, "lowest_form": {"structure_in_PBEsol": {"point_group_within_0.04_Å": "3m", "in_words": "One Cu has 10 Mo at 2.68 to 2.97 Å, and lies 0.17 Å from a site of Mo, which in the perfect crystal has 8 neighbours at a mean 2.71 Å. A site of Mo, which in the perfect crystal has 8 neighbours at a mean 2.71 Å, is empty, with 1 Cu at 2.55 Å and 7 Mo at 2.64 to 2.69 Å from its middle.", "nearest_atoms_Å": ["Cu -0.73 -0.73 0.73", "Mo 2.23 -0.81 0.81", "Mo -0.81 2.23 0.81", "Mo -0.81 -0.81 -2.23", "Mo -2.40 0.75 -0.75", "Mo 0.75 0.75 2.40", "Mo 2.29 2.29 -2.29", "Mo 0.75 -2.40 -0.75", "Mo 2.28 -0.82 -2.28", "Mo 2.28 2.28 0.82", "Mo -0.82 2.28 -2.28", "Mo -2.38 -2.38 -0.73", "Mo 0.73 -2.38 2.38", "Mo -2.38 0.73 2.38", "Mo -2.39 -2.39 2.39"]}, "Bader_charges_and_volumes_in_PBEsol": "Cu -0.34 e and 14.0 Å³", "elastic_dipole_eV": {"PBEsol": [-15.6, -15.6, -15.6, 0.4, 0.4, -0.4], "r²SCAN": [-14.7, -14.7, -14.7, 0.3, 0.3, -0.3], "RPBE": [-12.9, -12.9, -12.9, 0.4, 0.4, -0.4]}, "relaxation_volume_Å3": {"PBEsol": -8.9, "r²SCAN": -8.7, "RPBE": -8.3}}, "saddle": {"structure_in_PBEsol": {"point_group_within_0.04_Å": "m", "in_words": "One Cu has 8 Mo at 2.63 to 2.77 Å, and lies on a site of Mo, which in the perfect crystal has 8 neighbours at a mean 2.71 Å. A site of Mo, which in the perfect crystal has 8 neighbours at a mean 2.71 Å, is empty, with 1 Mo at 1.61 Å, 6 Mo at 2.61 to 2.73 Å and 1 Cu at 2.69 Å from its middle. The host's other largest moves are Mo by 1.11 Å.", "nearest_atoms_Å": ["Cu -0.81 -0.76 0.76", "Mo 1.69 -0.19 0.19", "Mo -0.71 2.22 0.78", "Mo -0.71 -0.78 -2.22", "Mo -2.32 0.78 -0.78", "Mo 2.35 2.28 -2.28", "Mo -2.32 -2.38 -0.76", "Mo -2.32 0.76 2.38", "Mo -0.75 2.31 -2.31", "Mo 2.39 -0.81 -2.33", "Mo 2.39 2.33 0.81", "Mo -2.33 -2.38 2.38", "Mo 0.82 -2.32 2.32", "Mo 0.80 0.76 2.42", "Mo 0.80 -2.42 -0.76"]}, "Bader_charges_and_volumes_in_PBEsol": "Cu -0.41 e and 13.2 Å³", "elastic_dipole_eV": {"PBEsol": [-15.1, -17.2, -17.2, 1.9, -1.8, 1.8], "r²SCAN": [-13.8, -16.2, -16.2, 1.9, -1.8, 1.8], "RPBE": [-12.1, -14.1, -14.1, 1.7, -1.6, 1.6]}, "relaxation_volume_Å3": {"PBEsol": -9.4, "r²SCAN": -9.0, "RPBE": -8.6}}, "hop": {"largest_moves_between_its_ends": "Mo by (-1.5, 1.6, -1.6) Å", "barrier_eV": {"PBEsol": 1.28, "r²SCAN": 1.42, "RPBE": 1.27}, "migration_dipole_eV": {"PBEsol": [0.5, -1.6, -1.6, 1.9, -1.8, 1.8], "r²SCAN": [1.0, -1.4, -1.4, 1.9, -1.8, 1.8], "RPBE": [0.9, -1.1, -1.1, 1.7, -1.6, 1.6]}, "migration_volume_Å3": {"PBEsol": -0.5, "r²SCAN": -0.4, "RPBE": -0.3}, "slopes_of_the_barrier": {"meV_per_%_of_biaxial_strain": {"(1 1 0), (1 0 -1)": {"PBEsol": 51, "r²SCAN": 48, "RPBE": 42}, "(1 -1 0), (1 0 1)": {"PBEsol": -18, "r²SCAN": -19, "RPBE": -19}, "(0 1 -1)": {"PBEsol": -39, "r²SCAN": -44, "RPBE": -40}, "(0 1 1)": {"PBEsol": 32, "r²SCAN": 28, "RPBE": 24}}, "meV_per_%_of_strain_under_uniaxial_stress": {"[1 0 0]": {"PBEsol": -13, "r²SCAN": -17, "RPBE": -15}, "[0 1 0], [0 0 1]": {"PBEsol": 13, "r²SCAN": 13, "RPBE": 11}}}, "classical_rates_with_an_assumed_prefactor_of_1e13_per_s": {"at_400_°C": {"log10_of_hops_per_s": {"PBEsol": 3.4, "r²SCAN": 2.4, "RPBE": 3.5}, "factor_at_1_GPa_of_pressure": {"PBEsol": 1.1, "r²SCAN": 1.0, "RPBE": 1.0}, "range_of_the_methods_in_decades": 1.1}}}, "agreement_of_the_methods": "Each of the defect's volumes and slopes has 3 methods. Of the 9 that aren't close to zero, they agree on every sign, and their range is a median 18% of the largest size.", "series_in_PBEsol": {"hydrostatic_pressure": {"volume_change_%": [-1.5, 0.0, 1.5], "pressure_GPa": [4.34, 0.0, -4.06], "lowest_form": {"mean_distance_from_Cu_to_its_10_nearest_Mo_Å": [2.79, 2.808, 2.826], "mean_distance_from_an_empty_site_of_Mo_to_its_neighbours_Å": [2.634, 2.653, 2.672]}, "saddle": {"mean_distance_from_Cu_to_its_8_nearest_Mo_Å": [2.695, 2.71, 2.726], "mean_distance_from_an_empty_site_of_Mo_to_its_neighbours_Å": [2.523, 2.54, 2.556]}, "barrier_eV": [1.266, 1.281, 1.293]}, "biaxial_strain_on_(1 1 0)_unless_another_is_named": {"strain_%": [-2.0, -1.0, 0.0, 1.0, 2.0], "stress_GPa": [-10.17, -4.84, 0.0, 4.36, 8.28], "volume_change_per_unit_strain": 1.09, "lowest_form": {"plane": ["(1 -1 0)", "(1 -1 0)", null, "(1 1 0)", "(1 1 0)"], "mean_distance_from_Cu_to_its_10_nearest_Mo_Å": [2.785, 2.796, 2.808, 2.822, 2.837], "mean_distance_from_an_empty_site_of_Mo_to_its_neighbours_Å": [2.623, 2.638, 2.653, 2.665, 2.678]}, "saddle": {"plane": ["(1 1 0)", "(1 1 0)", null, "(0 1 -1)", "(0 1 -1)"], "mean_distance_from_Cu_to_its_8_nearest_Mo_Å": [2.686, 2.698, 2.71, 2.724, 2.737], "mean_distance_from_an_empty_site_of_Mo_to_its_neighbours_Å": [2.518, 2.529, 2.54, 2.551, 2.562]}, "barrier_eV": [1.174, 1.232, 1.281, 1.243, 1.197]}, "uniaxial_stress_along_[1 0 0]_unless_another_is_named": {"strain_%": [-1.0, 0.0, 1.0], "stress_GPa": [-4.2, 0.0, 4.0], "volume_change_per_unit_strain": 0.49, "lowest_form": {"mean_distance_from_Cu_to_its_10_nearest_Mo_Å": [2.802, 2.808, 2.814], "mean_distance_from_an_empty_site_of_Mo_to_its_neighbours_Å": [2.647, 2.653, 2.659]}, "saddle": {"direction": ["[0 1 0]", null, "[1 0 0]"], "mean_distance_from_Cu_to_its_8_nearest_Mo_Å": [2.707, 2.71, 2.718], "mean_distance_from_an_empty_site_of_Mo_to_its_neighbours_Å": [2.534, 2.54, 2.543]}, "barrier_eV": [1.259, 1.281, 1.263]}}, "run_times": ["PBEsol relaxation and search for lower states of the perfect supercell, in the DFT code (128 atoms): 115 s on 32 vCPUs (AMD EPYC).", "PBEsol relaxation and search for lower states, in the DFT code (127 atoms): 620 s on 32 vCPUs (AMD EPYC).", "PBEsol relaxations and searches for lower states under strain of the perfect supercell, in the DFT code, 6 runs (128 atoms): 146 to 1,247 s each on 32 vCPUs (AMD EPYC).", "PBEsol relaxations and searches for lower states under strain, in the DFT code, 3 runs (127 atoms): 882 to 2,766 s each on 32 vCPUs (AMD EPYC).", "PBEsol saddle search, in the DFT code (127 atoms): 616 s on 32 vCPUs (AMD EPYC).", "PBEsol saddle search and search for lower states, in the DFT code (127 atoms): 1,294 s on 32 vCPUs (AMD EPYC).", "PBEsol saddle searches and searches for lower states under strain, in the DFT code, 3 runs (127 atoms): 1,863 to 6,031 s each on 32 vCPUs (AMD EPYC, Intel Xeon).", "PBEsol saddle searches and searches for lower states under strain, in the DFT code, in which at least one calculation stopped for want of memory, 2 runs (127 atoms): 387 to 587 s each on 32 vCPUs (AMD EPYC).", "r²SCAN relaxation and search for lower states of the perfect supercell, in the DFT code (128 atoms): 70 s on 32 vCPUs (AMD EPYC).", "r²SCAN relaxation and search for lower states, in the DFT code (127 atoms): 896 s on 32 vCPUs (AMD EPYC).", "r²SCAN saddle search and search for lower states, in the DFT code (127 atoms): 1,350 s on 32 vCPUs (AMD EPYC).", "RPBE relaxation and search for lower states of the perfect supercell, in the DFT code (128 atoms): 49 s on 32 vCPUs (AMD EPYC).", "RPBE relaxation and search for lower states, in the DFT code (127 atoms): 473 s on 32 vCPUs (Intel Xeon).", "RPBE saddle search and search for lower states, in the DFT code (127 atoms): 825 s on 32 vCPUs (AMD EPYC)."]}